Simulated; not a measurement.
{"formula": "Nb2V4Mo3", "space_group": "C2/m", "property": "orbital make-up of the electronic states", "method": {"name": "r²SCAN, with Löwdin's projections of the states", "program": "our DFT code", "known_error": "In our tests on 61 crystals, our DFT code and VASP agreed within 0.05 eV on a centre and 1 point on a share nine times in ten, but another choice of orbitals often changes a share by 10 to 60% of itself, and typically moves a centre by 0.1 eV, or by 0.3 for an early metal's d and 0.7 for a metal's p."}, "notes": ["Our DFT code projects the states on free atoms' orbitals, made orthogonal by Löwdin's method, and our own script averages over energy, so counts and shares are approximate.", "A shell's centre is the mean energy of the middle 80% of its filled states, over all its element's atoms, and its marks are the means around their 10% and 90% points. Its count includes its share of the bonds, so a formally empty shell has one too.", "Energies are from the Fermi level, and states are counted down to −17 eV. A shell may have gaps between its marks, so its centre is a mean and needn't be a level. Weight in a distant band can pull a mark far out, and the centre too.", "Densities of states are of both spins, and are converged to about 5%, except beside narrow peaks and in dips. Those at the Fermi level are averaged over about 0.1 eV, so beside a steep edge they take in its tail.", "The rest of the states lies in shells that aren't named, such as most elements' outer s, or in no orbital, as between the atoms. Most metals' empty p shells aren't projected on, so their neighbours' counts and shares take in part of that weight."], "caution": "The crystal's structure or ground state is in some doubt; see the notes after the results.", "values": {"filled_shells": {"Nb 4d": {"electrons_per_atom": 4.3, "centre_eV": -2.09, "lower_mark_eV": -3.8, "upper_mark_eV": -0.5}, "V 3d": {"electrons_per_atom": 3.9, "centre_eV": -1.43, "lower_mark_eV": -3.2, "upper_mark_eV": -0.3}, "Mo 4d": {"electrons_per_atom": 5.3, "centre_eV": -2.19, "lower_mark_eV": -3.8, "upper_mark_eV": -0.7}}, "states_at_the_fermi_level_per_eV_per_atom": 1.0, "mean_states_per_eV_per_atom_in_ranges_from_the_fermi_level": {"−1.5 to 0 eV": 1.36, "−0.3 to 0 eV": 1.18, "0 to 0.3 eV": 0.85, "0 to 1.5 eV": 0.69}, "shares_at_the_fermi_level_percent": {"V 3d": 54, "Nb 4d": 17, "Mo 4d": 15, "the rest": 14}, "states_at_the_fermi_level_per_eV_per_atom_of_its_element": {"Nb 4d": 0.76, "V 3d": 1.2, "Mo 4d": 0.45}}, "structure": {"cell": {"a": 9.328, "b": 4.393, "c": 8.063, "beta": 124.51}, "sites": [["Nb", "4i", 0.4476, 0, 0.7793], ["V", "4i", 0.1136, 0, 0.4512], ["V", "4i", 0.2131, 0, 0.882], ["Mo", "2a", 0, 0, 0], ["Mo", "4i", 0.3326, 0, 0.334]], "relaxed_in": "r²SCAN", "starting_structure": "a calculated one from the Alexandria database"}, "ground_state": {"method": "r²SCAN", "program": "our DFT code", "energy_above_hull_meV_per_atom": 64, "magnetic_order": "ferromagnetic", "kind_of_order_is_decided_in_this_method": false}, "notes_on_the_results": {"notes": ["Within 1.5 eV of the Fermi level the density of states, per eV and atom and averaged over about 0.1 eV, is highest (1.57) at −0.65 eV. It stays above half of that from −2.28 to +0.18 eV, which reaches beyond those 1.5 eV. Within 1.5 eV of the Fermi level it is lowest (0.49) at +0.70 eV.", "The remaining notes are on the crystal's structure and ground state.", "The magnetic order is undecided, since the lowest states are too close to rank with confidence. DFT often gives a metal weak moments that the real one lacks, so this one's may not be real."]}, "run_times": {"this_property": ["Our DFT code, r²SCAN single point with density of states (9 atoms, 9×9×9 k-mesh, 17×17×17 k-mesh for the density of states, spin-polarised): 2.9 min on 16 vCPUs (AMD EPYC)."]}}